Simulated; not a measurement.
{"series": "Ions by the loss of O from NbOBrₙ, in the gas", "what_changes": "the number of Br ligands, n", "about": "These values are gathered from the members' own records, and the series may have further members that aren't given here. A pair of members is compared in the methods that have both. The methods disagree on it if two put it in opposite orders, each by more than any stated margin, and it's otherwise too close to tell if one is within that margin. Signs are counted likewise. A percentage is null where the mean size is within the margin. Agreement between methods doesn't show that they're right.", "quantities": [{"quantity": "the threshold at 0 K of dissociative attachment, with the electron on what is lost, in eV", "methods_and_checks": ["A threshold is the least energy that an electron has to bring for the parts at rest, with no barrier or resonance calculated, and a negative one means that the step gives out energy. Single points in PySCF, in a triple-zeta basis with diffuse functions (quadruple zeta for CCSD(T)), on ωB97X-D3(BJ) structures, with a shared spin–orbit shift and, unless the value is vertical, zero-point energy. A member may never have been made. Each ion has the lowest form that any start reached. Other isomers weren't searched for, and may lie lower. Thresholds of attachment aren't checked against measurements."], "members": [{"member": "e⁻ + NbO → Nb + O⁻", "note": "ωB97M-V is 0.45 eV from CCSD(T) for this value, so the main value is unsure.", "ωB97M-V": 5.91, "PBE0-D3(BJ)": 5.96, "r²SCAN-D4": 6.04, "B2GP-PLYP-D3(BJ)": 6.42, "CCSD(T)": 6.36}, {"member": "e⁻ + NbOBr → NbBr + O⁻", "ωB97M-V": 5.95, "PBE0-D3(BJ)": 5.92, "r²SCAN-D4": 6.04, "B2GP-PLYP-D3(BJ)": 6.34, "CCSD(T)": 6.29}, {"member": "e⁻ + NbOBr2 → NbBr2 + O⁻", "ωB97M-V": 5.77, "PBE0-D3(BJ)": 5.76, "r²SCAN-D4": 5.98, "B2GP-PLYP-D3(BJ)": 6.17, "CCSD(T)": 6.08}, {"member": "e⁻ + NbOBr3 → NbBr3 + O⁻", "note": "ωB97M-V is 0.45 eV from CCSD(T) for this value, so the main value is unsure.", "ωB97M-V": 5.8, "PBE0-D3(BJ)": 5.9, "r²SCAN-D4": 6.16, "B2GP-PLYP-D3(BJ)": 6.41, "CCSD(T)": 6.25}], "agreement": {"margin": 0.05, "all methods": {"on_each_member's_sign": {"agree": 4, "disagree": 0}, "on_each_pair's_order": {"agree": 2, "disagree": 2, "too_close_to_tell": 2}}, "PBE0-D3(BJ) against ωB97M-V": {"on_each_member's_sign": {"agree": 4, "disagree": 0}, "on_each_pair's_order": {"agree": 3, "disagree": 0, "too_close_to_tell": 3}, "mean_difference": 0.0275, "mean_absolute_difference_as_percent_of_the_mean_size": 0.8, "mean_absolute_difference_in_changes_between_members_as_percent_of_their_mean_size": 69.2}, "r²SCAN-D4 against ωB97M-V": {"on_each_member's_sign": {"agree": 4, "disagree": 0}, "on_each_pair's_order": {"agree": 2, "disagree": 2, "too_close_to_tell": 2}, "mean_difference": 0.198, "mean_absolute_difference_as_percent_of_the_mean_size": 3.4, "mean_absolute_difference_in_changes_between_members_as_percent_of_their_mean_size": 136.9}, "B2GP-PLYP-D3(BJ) against ωB97M-V": {"on_each_member's_sign": {"agree": 4, "disagree": 0}, "on_each_pair's_order": {"agree": 2, "disagree": 1, "too_close_to_tell": 3}, "mean_difference": 0.478, "mean_absolute_difference_as_percent_of_the_mean_size": 8.2, "mean_absolute_difference_in_changes_between_members_as_percent_of_their_mean_size": 118.5}, "CCSD(T) against ωB97M-V": {"on_each_member's_sign": {"agree": 4, "disagree": 0}, "on_each_pair's_order": {"agree": 3, "disagree": 0, "too_close_to_tell": 3}, "mean_difference": 0.388, "mean_absolute_difference_as_percent_of_the_mean_size": 6.6, "mean_absolute_difference_in_changes_between_members_as_percent_of_their_mean_size": 81.5}}}, {"quantity": "the threshold at 0 K of dissociative ionisation, in eV", "methods_and_checks": ["A threshold is the least energy that an electron has to bring for the parts at rest, with no barrier or resonance calculated, and a negative one means that the step gives out energy. Single points in PySCF, in a triple-zeta basis with diffuse functions (quadruple zeta for CCSD(T)), on ωB97X-D3(BJ) structures, with a shared spin–orbit shift and, unless the value is vertical, zero-point energy. A member may never have been made. Each ion has the lowest form that any start reached. Other isomers weren't searched for, and may lie lower. The check that follows covers only the members that are marked as within it. On 16 measured thresholds of dissociative ionisation (of halomethanes, three hydrides and three carbonyls), ωB97M-V is off by a mean of 0.25 eV (2.1%), which passes the limit of 3% that was set beforehand, as do its trends."], "members": [{"member": "e⁻ + NbO → Nb⁺ + O + 2 e⁻", "note": "ωB97M-V is 0.55 eV from CCSD(T) for this value, so the main value is unsure. CCSD(T) is unsure, since its triples move it by 0.77 eV for this value. Its own record has more doubts.", "ωB97M-V": 13.96, "PBE0-D3(BJ)": 14.2, "r²SCAN-D4": 14.6, "B2GP-PLYP-D3(BJ)": 14.46, "CCSD(T)": 14.51}, {"member": "e⁻ + NbOBr → NbBr⁺ + O + 2 e⁻", "ωB97M-V": 14.54, "PBE0-D3(BJ)": 14.47, "r²SCAN-D4": 14.75, "B2GP-PLYP-D3(BJ)": 14.75, "CCSD(T)": 14.75}, {"member": "e⁻ + NbOBr2 → NbBr2⁺ + O + 2 e⁻", "ωB97M-V": 15.16, "PBE0-D3(BJ)": 15.01, "r²SCAN-D4": 15.28, "B2GP-PLYP-D3(BJ)": 15.37, "CCSD(T)": 15.44}, {"member": "e⁻ + NbOBr3 → NbBr3⁺ + O + 2 e⁻", "ωB97M-V": 15.18, "PBE0-D3(BJ)": 15.02, "r²SCAN-D4": 15.26, "B2GP-PLYP-D3(BJ)": 15.37, "CCSD(T)": 15.36}], "agreement": {"margin": 0.05, "all methods": {"on_each_member's_sign": {"agree": 4, "disagree": 0}, "on_each_pair's_order": {"agree": 5, "disagree": 0, "too_close_to_tell": 1}}, "PBE0-D3(BJ) against ωB97M-V": {"on_each_member's_sign": {"agree": 4, "disagree": 0}, "on_each_pair's_order": {"agree": 5, "disagree": 0, "too_close_to_tell": 1}, "mean_difference": -0.035, "mean_absolute_difference_as_percent_of_the_mean_size": 1.1, "mean_absolute_difference_in_changes_between_members_as_percent_of_their_mean_size": 29.9}, "r²SCAN-D4 against ωB97M-V": {"on_each_member's_sign": {"agree": 4, "disagree": 0}, "on_each_pair's_order": {"agree": 5, "disagree": 0, "too_close_to_tell": 1}, "mean_difference": 0.262, "mean_absolute_difference_as_percent_of_the_mean_size": 1.8, "mean_absolute_difference_in_changes_between_members_as_percent_of_their_mean_size": 41.4}, "B2GP-PLYP-D3(BJ) against ωB97M-V": {"on_each_member's_sign": {"agree": 4, "disagree": 0}, "on_each_pair's_order": {"agree": 5, "disagree": 0, "too_close_to_tell": 1}, "mean_difference": 0.277, "mean_absolute_difference_as_percent_of_the_mean_size": 1.9, "mean_absolute_difference_in_changes_between_members_as_percent_of_their_mean_size": 21.7}, "CCSD(T) against ωB97M-V": {"on_each_member's_sign": {"agree": 4, "disagree": 0}, "on_each_pair's_order": {"agree": 5, "disagree": 0, "too_close_to_tell": 1}, "mean_difference": 0.305, "mean_absolute_difference_as_percent_of_the_mean_size": 2.1, "mean_absolute_difference_in_changes_between_members_as_percent_of_their_mean_size": 27.6}}}, {"quantity": "the threshold at 0 K of dissociative attachment, with the electron on what remains, in eV", "methods_and_checks": ["A threshold is the least energy that an electron has to bring for the parts at rest, with no barrier or resonance calculated, and a negative one means that the step gives out energy. Single points in PySCF, in a triple-zeta basis with diffuse functions (quadruple zeta for CCSD(T)), on ωB97X-D3(BJ) structures, with a shared spin–orbit shift and, unless the value is vertical, zero-point energy. A member may never have been made. Each ion has the lowest form that any start reached. Other isomers weren't searched for, and may lie lower. Thresholds of attachment aren't checked against measurements."], "members": [{"member": "e⁻ + NbO → Nb⁻ + O", "note": "One determinant may give only part of the spin–orbit lowering of the free Nb⁻, so thresholds that produce it may be too high.", "ωB97M-V": 6.67, "PBE0-D3(BJ)": 6.84, "r²SCAN-D4": 7.06, "B2GP-PLYP-D3(BJ)": 7.12, "CCSD(T)": 6.9}, {"member": "e⁻ + NbOBr → NbBr⁻ + O", "note": "CCSD(T) is unsure, since its triples move it by 0.63 eV for this value. The quartet of NbBr⁻ lies too close to its sextet to be sure of its spin.", "ωB97M-V": 6.3, "PBE0-D3(BJ)": 6.08, "r²SCAN-D4": 6.28, "B2GP-PLYP-D3(BJ)": 6.66, "CCSD(T)": 6.5}, {"member": "e⁻ + NbOBr2 → NbBr2⁻ + O", "note": "CCSD(T) is unsure, since its triples move it by 0.74 eV for this value. The triplet of NbBr2⁻ lies too close to its quintet to be sure of its spin.", "ωB97M-V": 5.58, "PBE0-D3(BJ)": 5.44, "r²SCAN-D4": 5.81, "B2GP-PLYP-D3(BJ)": 5.98, "CCSD(T)": 5.86}, {"member": "e⁻ + NbOBr3 → NbBr3⁻ + O", "note": "ωB97M-V is 0.45 eV from CCSD(T) for this value, so the main value is unsure. CCSD(T) is unsure, since its triples move it by 0.90 eV for this value.", "ωB97M-V": 4.88, "PBE0-D3(BJ)": 4.98, "r²SCAN-D4": 5.46, "B2GP-PLYP-D3(BJ)": 5.58, "CCSD(T)": 5.33}], "agreement": {"margin": 0.05, "all methods": {"on_each_member's_sign": {"agree": 4, "disagree": 0}, "on_each_pair's_order": {"agree": 6, "disagree": 0}}, "PBE0-D3(BJ) against ωB97M-V": {"on_each_member's_sign": {"agree": 4, "disagree": 0}, "on_each_pair's_order": {"agree": 6, "disagree": 0}, "mean_difference": -0.0225, "mean_absolute_difference_as_percent_of_the_mean_size": 2.7, "mean_absolute_difference_in_changes_between_members_as_percent_of_their_mean_size": 23.2}, "r²SCAN-D4 against ωB97M-V": {"on_each_member's_sign": {"agree": 4, "disagree": 0}, "on_each_pair's_order": {"agree": 6, "disagree": 0}, "mean_difference": 0.295, "mean_absolute_difference_as_percent_of_the_mean_size": 5.2, "mean_absolute_difference_in_changes_between_members_as_percent_of_their_mean_size": 32.2}, "B2GP-PLYP-D3(BJ) against ωB97M-V": {"on_each_member's_sign": {"agree": 4, "disagree": 0}, "on_each_pair's_order": {"agree": 6, "disagree": 0}, "mean_difference": 0.478, "mean_absolute_difference_as_percent_of_the_mean_size": 8.2, "mean_absolute_difference_in_changes_between_members_as_percent_of_their_mean_size": 17.6}, "CCSD(T) against ωB97M-V": {"on_each_member's_sign": {"agree": 4, "disagree": 0}, "on_each_pair's_order": {"agree": 6, "disagree": 0}, "mean_difference": 0.29, "mean_absolute_difference_as_percent_of_the_mean_size": 5.0, "mean_absolute_difference_in_changes_between_members_as_percent_of_their_mean_size": 13.1}}}]}